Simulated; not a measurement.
{"formula": "NiGa", "space_group": "P6/mmm", "property": "plasma frequency and Fermi velocity", "method": {"name": "r²SCAN", "program": "The DFT code and BoltzTraP2 26.3.1", "known_error": "In our tests on 28 metals, its plasma frequencies missed the measured ones by 13% in the median and were mostly too high, most of all in the magnets Fe and FeSn, at 1.7 and 2.6 times the measured."}, "notes": ["BoltzTraP2 interpolated the bands from 216 irreducible k-points. The sums over the Fermi surface are at 300 K, without spin–orbit coupling. The plasma frequency is Drude's, unscreened. All electrons are taken to have one mean free path λ, which isn't calculated. Correlations that make electrons heavier are left out."], "structure": {"cell": {"a": 4.911, "c": 3.983}, "sites": [["Ni", "3f", 0.5, 0, 0], ["Ga", "1a", 0, 0, 0], ["Ga", "2d", "1/3", "2/3", 0.5]], "relaxed_in": "r²SCAN", "starting_structure": "a calculated one from the Alexandria database"}, "values": {"plasma_frequency_eV": 5.61, "rms_fermi_velocity_1e5_m_per_s": 6.82, "resistivity_times_mean_free_path_1e-16_ohm_m2": 11.7, "lowest_plasma_frequency_eV": 3.1, "highest_plasma_frequency_eV": 8.67, "resistivity_times_mean_free_path_along_best_axis_1e-16_ohm_m2": 5.25, "resistivity_times_mean_free_path_along_worst_axis_1e-16_ohm_m2": 30.8}, "ground_state": {"method": "r²SCAN", "program": "dft", "energy_above_hull_meV_per_atom": 0, "magnetic_order": "none"}, "notes_on_the_results": {"notes": ["The plasma frequency is 3.10 eV in the ab plane and 8.67 along c, with a root mean square of 5.61. On their own k-mesh, these sums have 0.36 states per eV and atom at the Fermi level.", "The resistivity times λ is 30.8 × 10⁻¹⁶ Ω m² in the ab plane and 5.25 along c, with a harmonic mean of 11.7."]}, "run_times": {"this_property": ["r²SCAN single point with band energies, 3 runs (6 atoms, 640 k-points): from 11 s (bands at 98 k-points) to 22 s (bands at 320 k-points) on 4 vCPUs (AMD EPYC), summing to 45 s.", "BoltzTraP2, band interpolation and Boltzmann transport, 2 runs (6 atoms, 4 bands): 10 s (216 irreducible k-points) and 11 s (98 irreducible k-points) on 4 vCPUs (AMD EPYC).", "Together these used 4.4 vCPU-minutes."]}}